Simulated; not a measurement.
{"material": "AgIn2", "space_group": "I4/mcm (140)", "method": "Plane-wave PAW DFT in our DFT code, on a perfect, fully ordered crystal, which may really be disordered, or stable only at another pressure or temperature. The main method, r²SCAN, relaxed it at 0 K within its space group, and searched its primitive cell for a lower electronic or magnetic state. Its Fermi surface is in r²SCAN, PBEsol, LAK (the meta-GGA of Lebeda, Aschebrock and Kümmel), HSE06 and r²SCAN with spin–orbit coupling, all from that structure and any moments, with no further search. Spin–orbit coupling is left out unless it's named. The interpolated bands were cut into sheets at a row of energies, for a thermal mean at 295 K, and Chambers's formula was summed over the electrons' semiclassical orbits on them, without magnetic breakdown. Except in any section on phonons, the scattering isn't calculated. Every state is assumed to have either the same mean free path λ or the same relaxation time, whose size then cancels from the weak-field Hall coefficient. In r²SCAN, PBEsol, LAK, HSE06 and r²SCAN with spin–orbit coupling the sheets are the program's coarser ones, since the run with the usual ones failed. The Hall tensors for assumed scattering in r²SCAN, PBEsol, LAK, HSE06 and r²SCAN with spin–orbit coupling, at 295 K, and any bands' parts of them, come instead from further runs, in which our own code summed the weak-field limit of Chambers's formula over the sheets' triangles, with no orbits. Those sheets were cut at the usual accuracy, though in r²SCAN, PBEsol, LAK, HSE06 and r²SCAN with spin–orbit coupling without the program's optional refinement.", "definitions": "The Hall tensor R is that of E = (R B) × J, and is negative for electrons. Its mean is a third of its trace. The Hall density is 1/|eR|, from that mean, and counts the carriers only for a single round pocket. ρλ is the resistivity times an equal path, and its mean is that of the mean conductivity. The Hall mobility is the size of the mean R over the mean resistivity, so in an anisotropic metal it mixes directions. It's left out where the anisotropy is extreme, or puts it above the mobility for every choice of axes. The ballistic conductance is per area of the named plane. x lies along a, y in the plane of a and b, and z at right angles to both.", "tests": "Our tests, as shares of a Hall tensor's largest component (or of 0.5e-10 m³/C, if that is more), for assumed scattering: in the main method, finer meshes and sheets moved about 4,000 metals' tensors at 0 K by a median 0.3%, about one in 100 by over 10%, and the worst by 56%. Our own sum over the triangles stands in for the orbits where the usual sheets failed, where ρλ differs over tenfold between directions, or where the tensors at 0 and 295 K lie very far apart. In PBEsol, VASP with BoltzTraP2 repeated 131 cells of up to 8 atoms within a median 2.5% for equal paths and 5% for equal times, though a tenth were over about 20% off, and the worst 73%. The finer settings moved the mean transverse magnetoresistance at 100 T nm by a median 0.3% of itself and up to 20%, where it's over 0.001%. HSE06's k-mesh is twice as coarse as the others', and neither it nor the phonons' meshes were tested.", "lab_check": "Our Hall coefficients missed their lab check, which was fixed beforehand for equal paths. In 15 nonmagnetic compounds at room temperature, two of them silicides and none an aluminide, the main method's differed from the measured ones by a median 59%, with one sign wrong, and 5 of 14 elements' signs were wrong too. For equal times the compounds' differed by 57%, with no sign wrong. With the phonons' own scattering they differed by 39%, with no sign wrong, in the 14 that gave a value. Most of the measurements are of films or were read off figures, and three doubtful ones were left out. Other studies of three of our worst misses, which we looked for only afterwards, differ from those used by up to tenfold and lie nearer to ours, so these figures may overstate our errors up to twofold.", "doubts": ["Some of these results are doubtful; see the notes after them."], "with_the_phonons'_scattering": {"method": "The linearised Boltzmann equation was solved at 295 K, at each functional's own 0 K lattice and without spin–orbit coupling, with harmonic phonons and their couplings from density-functional perturbation theory. It leaves out thermal expansion, anharmonicity, defects and all other scattering. The mean free path is ρλ over the resistivity, averaged over three axes.", "by_method": {"r²SCAN": {"Hall_coefficient_1e-10_m3_C": {"field along a": -0.6, "field along c": -0.924, "mean": -0.708}, "resistivity_uohm_cm": {"along a": 12.5, "along c": 13.8, "mean": 12.9}, "mean_free_path_nm": 7.44, "Hall_mobility_cm2_V_s": 5.5, "cell_lengths_A": [6.903, 6.903, 5.642]}}, "the_resistivity's_lab_check": "This method missed its lab check. At room temperature the main method differed from the measured phonon-limited resistivities of 10 compounds by a factor of 1.6 on average (7 too low). Studies of one compound can differ by 70%. It differed from 16 less certain values, most of which include defects' resistance, by a factor of 1.9 on average (15 too low)."}, "Hall_coefficient_at_295_K_for_assumed_scattering_1e-10_m3_C": {"r²SCAN": {"equal_mean_free_paths": {"field along a": 0.74, "field along c": -0.398, "mean": 0.361}, "equal_relaxation_times": {"field along a": -0.436, "field along c": -1.11, "mean": -0.66}}, "PBEsol": {"equal_mean_free_paths": {"field along a": 0.609, "field along c": -0.602, "mean": 0.205}, "equal_relaxation_times": {"field along a": -0.429, "field along c": -1.12, "mean": -0.66}}, "LAK": {"equal_mean_free_paths": {"field along a": 0.948, "field along c": -0.281, "mean": 0.538}, "equal_relaxation_times": {"field along a": -0.397, "field along c": -1.21, "mean": -0.667}}, "HSE06": {"equal_mean_free_paths": {"field along a": 0.64, "field along c": -0.291, "mean": 0.33}, "equal_relaxation_times": {"field along a": -0.322, "field along c": -1.1, "mean": -0.581}}, "r²SCAN with spin–orbit coupling": {"equal_mean_free_paths": {"field along a": 0.65, "field along c": -0.543, "mean": 0.253}, "equal_relaxation_times": {"field along a": -0.462, "field along c": -1.23, "mean": -0.718}}}, "its_mean_for_equal_paths": {"sign": "All 5 methods with a value have it positive, though they share that assumption.", "range_across_methods_1e-10_m3_C": 0.333, "as_percent_of_their_mean_size": 99.0, "equal_times_give_the_opposite_sign_in": ["r²SCAN", "PBEsol", "LAK", "HSE06", "r²SCAN with spin–orbit coupling"]}, "by_band_in_r²SCAN_for_equal_paths": {"about": "The bands near the Fermi level, upwards in energy, but for those with next to no part. Two that a screw axis sticks together on a face of the zone count as one.", "bands": [{"percent_of_the_conductivity": 0.5, "part_of_the_mean_Hall_coefficient_1e-10_m3_C": 0.131}, {"percent_of_the_conductivity": 5.1, "part_of_the_mean_Hall_coefficient_1e-10_m3_C": 0.673}, {"percent_of_the_conductivity": 48.2, "part_of_the_mean_Hall_coefficient_1e-10_m3_C": 1.61}, {"percent_of_the_conductivity": 40.1, "part_of_the_mean_Hall_coefficient_1e-10_m3_C": -1.64}, {"percent_of_the_conductivity": 6.1, "part_of_the_mean_Hall_coefficient_1e-10_m3_C": -0.417}]}, "magnetoresistance": {"about": "The rise of the resistivity in a field, in % and to no finer than 0.001, for equal paths. It depends only on the field times the path. A mean is over fields and currents along x, y and z. These values have no lab check.", "transverse_mean": {"r²SCAN": {"100 T nm": 3.5, "1000 T nm": 75.0}, "PBEsol": {"100 T nm": 3.6, "1000 T nm": 77.0}, "LAK": {"100 T nm": 3.5, "1000 T nm": 74.0}, "HSE06": {"100 T nm": 3.6, "1000 T nm": 76.0}, "r²SCAN with spin–orbit coupling": {"100 T nm": 3.3, "1000 T nm": 75.0}}, "longitudinal_mean": {"r²SCAN": {"100 T nm": 2.1, "1000 T nm": 33.0}, "PBEsol": {"100 T nm": 2.1, "1000 T nm": 33.0}, "LAK": {"100 T nm": 2.0, "1000 T nm": 33.0}, "HSE06": {"100 T nm": 2.1, "1000 T nm": 33.0}, "r²SCAN with spin–orbit coupling": {"100 T nm": 1.9, "1000 T nm": 32.0}}, "in_r²SCAN_at_100_T_nm": {"field along x": {"current along x": 2.3, "current along y": 3.4, "current along z": 3.9}, "field along y": {"current along x": 3.4, "current along y": 2.3, "current along z": 3.9}, "field along z": {"current along x": 3.2, "current along y": 3.2, "current along z": 1.6}}}, "Fermi_surface": {"r²SCAN": {"rho_lambda_1e-16_ohm_m2": {"along a": 9.54, "along c": 9.72, "mean": 9.6}, "mean_speed_1e5_m_s": 13.1, "ballistic_conductance_1e15_S_m2": {"(001)": 0.805, "(100)": 0.799, "(110)": 0.737, "(101)": 0.77, "(111)": 0.787}}, "PBEsol": {"rho_lambda_1e-16_ohm_m2": {"along a": 9.41, "along c": 9.96, "mean": 9.58}, "mean_speed_1e5_m_s": 12.3, "ballistic_conductance_1e15_S_m2": {"(001)": 0.791, "(100)": 0.805, "(110)": 0.745, "(101)": 0.768, "(111)": 0.786}}, "LAK": {"rho_lambda_1e-16_ohm_m2": {"along a": 9.65, "along c": 9.38, "mean": 9.56}, "mean_speed_1e5_m_s": 13.4, "ballistic_conductance_1e15_S_m2": {"(001)": 0.824, "(100)": 0.795, "(110)": 0.73, "(101)": 0.778, "(111)": 0.792}}, "HSE06": {"rho_lambda_1e-16_ohm_m2": {"along a": 9.44, "along c": 9.46, "mean": 9.44}, "mean_speed_1e5_m_s": 14.4, "ballistic_conductance_1e15_S_m2": {"(001)": 0.822, "(100)": 0.808, "(110)": 0.745, "(101)": 0.784, "(111)": 0.8}}, "r²SCAN with spin–orbit coupling": {"rho_lambda_1e-16_ohm_m2": {"along a": 9.64, "along c": 9.83, "mean": 9.7}, "mean_speed_1e5_m_s": 12.9, "ballistic_conductance_1e15_S_m2": {"(001)": 0.795, "(100)": 0.79, "(110)": 0.729, "(101)": 0.762, "(111)": 0.779}}}, "at_0_K": {"Hall_coefficient_1e-10_m3_C": {"r²SCAN": {"equal_mean_free_paths": {"field along a": 0.644, "field along c": -0.33, "mean": 0.319}, "equal_relaxation_times": {"field along a": -0.498, "field along c": -1.08, "mean": -0.693}}}, "largest_change_of_a_component_with_finer_meshes_and_sheets_in_r²SCAN": {"equal_mean_free_paths": {"1e-10_m3_C": 0.003, "percent_of_the_largest_component": 0.5}, "equal_relaxation_times": {"1e-10_m3_C": 0.0, "percent_of_the_largest_component": 0.0}}}, "copper_calculated_likewise": {"Hall_coefficient_at_295_K_1e-10_m3_C": {"with_the_phonons'_scattering": {"r²SCAN": -0.399, "PBEsol": -0.389, "RPBE": -0.477}, "equal_mean_free_paths": {"r²SCAN": -0.357, "PBEsol": -0.358, "LAK": -0.35, "HSE06": -0.375}, "equal_relaxation_times": {"r²SCAN": -0.452, "PBEsol": -0.453, "LAK": -0.444, "HSE06": -0.472}}, "transverse_magnetoresistance_at_100_T_nm_percent": {"r²SCAN": 0.027, "PBEsol": 0.027, "LAK": 0.027, "HSE06": 0.028}}, "structure_in_r²SCAN": {"conventional_cell": {"lengths_A": [6.9029, 6.9029, 5.6418], "angles_deg": [90.0, 90.0, 90.0]}, "primitive_vectors_A": [[-3.4514, 3.4514, 2.8209], [3.4514, -3.4514, 2.8209], [3.4514, 3.4514, -2.8209]], "fractional_sites": [["Ag", 0.25, 0.25, 0.0], ["Ag", 0.75, 0.75, 0.0], ["In", 0.6549, 0.1549, 0.8098], ["In", 0.3451, 0.8451, 0.1902], ["In", 0.1549, 0.3451, 0.5], ["In", 0.8451, 0.6549, 0.5]]}, "notes_on_the_results": {"doubts": ["The mean Hall coefficient's sign depends on the scattering: r²SCAN's for equal paths is the opposite of that for equal times and the phonons' own scattering in r²SCAN, and so may be wrong.", "In r²SCAN its bands' parts of the mean Hall coefficient for equal paths nearly cancel, so unequal scattering could change even its sign."]}, "run_times": ["r²SCAN relaxation of the crystal, with a search for lower electronic states, in our DFT code (6 atoms): 372 s on 32 vCPUs (AMD EPYC 9755).", "r²SCAN Fermi sheets at 295 K, with their orbits in a magnetic field, in our DFT code, in which at least one calculation stopped for want of memory: 36 s on 16 vCPUs (AMD EPYC).", "r²SCAN Fermi sheets at 295 K, with their orbits in a magnetic field, in our DFT code (6 atoms): 94 s on 16 vCPUs (AMD EPYC).", "r²SCAN Fermi sheets at 0 K, with their orbits in a magnetic field, in our DFT code, 2 runs (6 atoms): 67 to 72 s each on 16 vCPUs (AMD EPYC, Intel Xeon).", "PBEsol Fermi sheets at 295 K, with their orbits in a magnetic field, in our DFT code, in which at least one calculation stopped for want of memory: 26 s on 16 vCPUs (AMD EPYC).", "PBEsol Fermi sheets at 295 K, with their orbits in a magnetic field, in our DFT code (6 atoms): 98 s on 16 vCPUs (Intel Xeon).", "LAK Fermi sheets at 295 K, with their orbits in a magnetic field, in our DFT code, in which at least one calculation stopped for want of memory: 36 s on 16 vCPUs (AMD EPYC).", "LAK Fermi sheets at 295 K, with their orbits in a magnetic field, in our DFT code (6 atoms): 60 s on 16 vCPUs (AMD EPYC).", "HSE06 Fermi sheets at 295 K, with their orbits in a magnetic field, in our DFT code, in which at least one calculation stopped for want of memory: 51 s on 16 vCPUs (AMD EPYC).", "HSE06 Fermi sheets at 295 K, with their orbits in a magnetic field, in our DFT code (6 atoms): 140 s on 16 vCPUs (AMD EPYC 9755).", "r²SCAN with spin–orbit coupling Fermi sheets at 295 K, with their orbits in a magnetic field, in our DFT code, in which at least one calculation stopped for want of memory: 219 s on 16 vCPUs (Intel Xeon).", "r²SCAN with spin–orbit coupling Fermi sheets at 295 K, with their orbits in a magnetic field, in our DFT code (6 atoms): 73 s on 16 vCPUs (AMD EPYC).", "r²SCAN phonons and their Hall coefficient, in our DFT code (6 atoms): 1,042 s on 32 vCPUs (AMD EPYC).", "r²SCAN Fermi sheets at 295 K, for the sum over their triangles, in our DFT code (6 atoms): 63 s on 16 vCPUs (AMD EPYC).", "PBEsol Fermi sheets at 295 K, for the sum over their triangles, in our DFT code (6 atoms): 31 s on 16 vCPUs (AMD EPYC).", "LAK Fermi sheets at 295 K, for the sum over their triangles, in our DFT code (6 atoms): 39 s on 16 vCPUs (AMD EPYC).", "HSE06 Fermi sheets at 295 K, for the sum over their triangles, in our DFT code (6 atoms): 54 s on 16 vCPUs (AMD EPYC).", "r²SCAN with spin–orbit coupling Fermi sheets at 295 K, for the sum over their triangles, in our DFT code, in which at least one calculation stopped for want of memory: 155 s on 16 vCPUs (AMD EPYC).", "r²SCAN with spin–orbit coupling Fermi sheets at 295 K, for the sum over their triangles, in our DFT code (6 atoms): 125 s on 32 vCPUs (AMD EPYC)."]}